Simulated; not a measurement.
{"formula": "Mo9O26", "space_group": "P2/c", "property": "refractive index and optical absorption", "method": {"name": "r²SCAN+U by independent particles, moved to HSE06's gap, without excitons, local fields, phonons or spin–orbit coupling", "program": "dft"}, "notes": ["Those differ slightly, which adds to the error of any difference between the runs, and can by itself fail a check.", "In a magnet one shift for all transitions is crude, and those within an ion's own shell, which colour many such crystals, are missing.", "Coordinates of k are in the reciprocal axes of the conventional cell.", "The remaining notes are on the crystal's structure and ground state.", "r²SCAN+U can choose the wrong magnetic order, or give one to a crystal that really has none."], "caution": "Some of these results are doubtful; see the notes after them.", "values": {"refractive_index_at_589_nm": null, "onset_of_direct_absorption_at_1_per_μm_eV": null}, "structure": {"cell": {"a": 14.616, "b": 4.058, "c": 16.973, "beta": 95.32}, "sites": [["Mo", "2e", 0, 0.0827, 0.25], ["Mo", "4g", 0.1108, 0.0818, 0.9555], ["Mo", "4g", 0.221, 0.0858, 0.6613], ["Mo", "4g", 0.3345, 0.0872, 0.3671], ["Mo", "4g", 0.4526, 0.0916, 0.5819], ["O", "2a", 0, 0, 0], ["O", "2e", 0, 0.5007, 0.25], ["O", "4g", 0.0598, -0.0028, 0.3539], ["O", "4g", 0.1149, 0.011, 0.7059], ["O", "4g", 0.1146, 0.5007, 0.9578], ["O", "4g", 0.1728, 0.0096, 0.561], ["O", "4g", 0.2282, 0.4945, 0.164], ["O", "4g", 0.234, 0.004, 0.4181], ["O", "4g", 0.2877, 0.0132, 0.2674], ["O", "4g", 0.3396, 0.4925, 0.8711], ["O", "4g", 0.347, 0.0106, 0.623], ["O", "4g", 0.4208, 0.0024, 0.4705], ["O", "4g", 0.4538, 0.4876, 0.0777], ["O", "4g", 0.4604, 0.0111, 0.8359]], "relaxed_in": "r²SCAN+U (U = 2.7 eV on Mo)", "starting_structure": "a calculated one from the Materials Project"}, "ground_state": {"method": "r²SCAN+U", "program": "dft", "energy_above_hull_meV_per_atom": 0, "magnetic_order": "ferrimagnetic", "kind_of_order_is_decided_in_this_method": false}, "notes_on_the_results": {"notes": ["The DFT code lacked the memory to interpolate this spectrum, and summed it over its coarse mesh of k-points alone, so its values can be far off.", "The DFT code lacked the memory to interpolate between k-points, and summed over this coarse mesh's own, so these values can be far off. So none of the figures in these notes is given as a value.", "Optical spectrum by independent particles, in the DFT code with r²SCAN+U, without excitons, local fields, phonons or spin–orbit coupling. Every transition is moved up by 0.16 eV, which makes the least direct gap 0.53 eV, as in HSE06. The band gap in HSE06 is 0.41 eV, and without phonons nothing is absorbed between the two.", "The transition across r²SCAN+U's least direct gap, at the zone-boundary point k = (0.5, 0, 0), is allowed: its Kane energy 2|p|²/m is 1.47 eV, as a mean over polarisations.", "Averaged over polarisations, absorption reaches 1 per μm (10⁴ cm⁻¹) at 0.58 eV, which is 0.17 eV above the band gap of 0.41 eV, and 10 per μm at 0.61 eV. At 589 nm (2.10 eV) it is 3.0 per μm.", "Some polarisation reaches 1 per μm at 0.57 eV, and at 3.38 eV all of them do, a spread of 2.81 eV. The first polarisation lies at 3° from c and the last along b, 90° apart.", "Up to 8 eV, the mean ε₂ has peaks of 12 at 0.7 eV, 7.0 at 1.2 eV and 8.5 at 4.5 eV.", "With the ions held, the mean permittivity is 11.44 in the static limit, for a long-wave index of 3.38 and a birefringence of 2.037. At 589 nm the mean refractive index is 1.70 (0.47 perpendicular to the bc plane, 1.77 along c and 2.44 along b), with a birefringence of 1.969. That photon's energy lies above the direct gap, so the index there is the real part of a complex one, and can change fast with the wavelength. The mean index rises by 0.3683 from 656 to 486 nm, for an Abbe number of 2.0, which doesn't count, since the crystal absorbs at or near those wavelengths.", "Sunlight (AM1.5G) offers 66.9 mA/cm² above the band gap of 0.41 eV, of which a film 500 nm thick on a mirror, with no reflection at its front, absorbs 61.5 by direct transitions. With only the radiative loss of a perfect absorber with that gap, the film's efficiency would be 9.1%.", "HSE06's run for the gap ends with other moments than the ground state's: the net moment per formula unit goes from 0.00 to 1.00 μB.", "HSE06 can hold up moments and open a false gap in a compound of a 4d or 5d metal that is really a metal, as many ruthenates and molybdates are.", "The remaining notes are on the crystal's structure and ground state.", "The magnetic order is undecided, since the lowest states are too close to rank with confidence.", "Where a spin is spread over several atoms, as here, the gap in r²SCAN+U was mostly from a tenth to nearly all of HSE06's in our tests."], "on_the_method": {"known_error": "Our tests don't cover a spectrum that fails its checks."}}, "run_times": {"this_property": ["HSE06 single point with band energies (70 atoms, 4 k-points, bands at 1 k-point, spin-polarised): 87 s on 32 vCPUs (AMD EPYC).", "PBEsol+U single point, 2 runs (70 atoms, 4 k-points, spin-polarised): 17 to 23 s each on 4 vCPUs (AMD EPYC 9R45).", "PBEsol+U search for the lowest filling of the orbitals (70 atoms, 4 k-points, spin-polarised, light settings): 4.3 min on 16 vCPUs (AMD EPYC).", "HSE06 single point with band energies (70 atoms, 4 k-points, bands at 1 k-point, spin-polarised): 8.2 min on 32 vCPUs (AMD EPYC).", "r²SCAN+U single point with independent-particle optics, 2 runs (70 atoms, 48 k-points, spin-polarised): 5.9 min (1 k-point for the optics, 170 empty bands) and 24 min (301 empty bands) on 16 vCPUs (AMD EPYC).", "Together these used 14 vCPU-hours."]}}